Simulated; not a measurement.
{"formula": "Cu2CdGeSe4", "space_group": "I-42m", "property": "point defect", "of": {"defect": "Co on Cu's site"}, "method": {"name": "r²SCAN supercell at one k-point, searched from several starting structures in PBEsol, corrected for its size, and set against HSE06's band edges", "program": "VASP 6.6.1, with our DFT code for the band edges and the permittivity, and pydefect 0.10.1 for the correction", "known_error": "Twenty-nine levels of Ti to Cu, nearly all in tetrahedral semiconductors, were 0.2 eV from measured ones on average, but both in gaps of over 3.5 eV were 0.8 too high; formation energies were 0.5 eV off for Schottky and Frenkel pairs, nearly all in halides, and a like calculation of neutral oxygen vacancies was 0.8 eV off."}, "notes": ["Charges from +4 to −2 were calculated, in a supercell of 48 atoms whose images lie 10.7 Å apart. There, at one mean-value k-point, away from Γ, VASP relaxed 36 defect structures with PBEsol, and then, with r²SCAN, the best at each charge that the defect held. A relaxation stops, often at its first step in the second functional, once it is predicted to gain under 4 meV more in the first or 8 meV in the second, and that gain is counted. One that runs out of steps may have up to 50 meV left. The size correction (after Kumagai and Oba) uses a static permittivity of 13.2 to 13.5 by axis, from our DFT code's perturbation theory with r²SCAN. That functional gives this crystal a direct gap of only 0.16 eV, so the permittivity is a rough one, from a coarse k-mesh that avoids the points of high symmetry.", "The remaining notes are on the crystal's structure and ground state.", "r²SCAN puts Cu's and Ag's filled d levels too high, so such a compound's gap is typically 0.6 to 1.1 eV too narrow, and can close."], "caution": "Some of these results are doubtful; see the notes after them.", "values": {"host_band_gap_eV": 0.85, "stable_charges": [1, 0], "further_charges_may_be_stable": true, "transition_levels": [{"charges": "+1/0", "above_valence_band_eV": 0.79, "below_conduction_band_eV": 0.06}], "formation_energy_with_fermi_level_at_valence_band_top_eV": {"+1": 0.03, "0": 0.82, "-1": 2.54}, "formation_energy_with_fermi_level_in_mid_gap_eV": 0.45, "growth_for_these_energies": {"favours_the_defect": "most", "chemical_potentials_from_elements_at_0_K_eV": {"Co": -0.56, "Cu": -0.2}, "in_equilibrium_with": ["elemental Ge", "solid GeSe₂ from the Materials Project", "solid Cu₅Ge₂Se₇ (structure by analogy)", "solid Co₂Ge₃Se₃ from the Materials Project"]}, "unpaired_electrons": {"+1": 3, "0": 2}}, "structure": {"cell": {"a": 5.773, "c": 11.081}, "sites": [["Cu", "4d", 0, 0.5, 0.25], ["Cd", "2a", 0, 0, 0], ["Ge", "2b", 0, 0, 0.5], ["Se", "8i", 0.2307, 0.2307, 0.3648]], "relaxed_in": "r²SCAN", "starting_structure": "a calculated one from the Materials Project"}, "ground_state": {"method": "r²SCAN", "program": "our DFT code", "energy_above_hull_meV_per_atom": 3, "magnetic_order": "none"}, "notes_on_the_results": {"notes": ["Aligned by the mean electrostatic potential, HSE06's valence-band top lies 0.52 eV below r²SCAN's, and its conduction-band bottom 0.16 eV above r²SCAN's, whose gap is 0.16 eV with the supercell's settings. Unless it is said below, a deep level stays put while those edges move, so its depth changes by that edge's shift.", "At a charge of +1, with three unpaired electrons and 84% of the atoms' spin on one Co, it has 4 Se at 2.41 Å, where Cu had 4 Se at 2.41 Å. At a charge of 0, with two unpaired electrons and 93% of the atoms' spin on one Co, it has 4 Se at 2.38 to 2.41 Å, where Cu had 4 Se at 2.41 Å.", "These energies put the crystal 3 meV per atom above its competing phases of other formulas, which is within the functional's error, so it is taken as level with them, which narrows the chemical potentials' range or fixes them.", "Where Co has a partly filled d or f shell, its levels are less sure, since r²SCAN misplaces such a shell. At a charge of +2 a state with two unpaired electrons lay lowest in PBEsol, but had some of its charge in a band. So the one that was kept, with no unpaired electrons, may be an excited state, and that charge more stable than it seems.", "These numbers aren't settled, and are only for information. With the Fermi level at the valence-band top, the formation energy came out at 3.57 eV at a charge of +4.", "With the Fermi level at the valence-band top, the formation energy is 1.25 eV at a charge of +2 and 4.67 eV at −2. By these runs those charges are never stable, and in a larger cell the defect may not keep them.", "At a charge of −1, where it isn't stable, the last carriers may be the band's own, which only so small a cell holds near the defect. Only the nearest neighbours are listed, so longer bonds may be left out.", "The remaining notes are on the crystal's structure and ground state.", "An estimate puts this formula's other structure higher. It rests on a stored DFT result in our DFT code's r²SCAN+rVV10, shifted by a fit to the scale of our DFT code's r²SCAN. Only the shift depends on a structure that a learned potential relaxed."]}, "run_times": {"this_property": ["Our DFT code, r²SCAN single point (8 atoms, 75 k-points): 8 s on 4 vCPUs (AMD EPYC).", "Our DFT code, HSE06 single point with band energies, 2 runs (8 atoms, 75 k-points): 41 s (bands at 1 k-point) and 57 s (bands at 3 k-points) on 16 vCPUs (AMD EPYC).", "Our DFT code, HSE06 single point (8 atoms, 75 k-points): 34 s on 16 vCPUs (AMD EPYC).", "Our DFT code, r²SCAN single point with band energies (8 atoms, 5×5×5 k-mesh, bands at 4 k-points): 15 s on 4 vCPUs (AMD EPYC).", "Our DFT code, r²SCAN DFPT permittivity and Born charges with their ground state (8 atoms, 75 k-points): 18 min on 4 vCPUs (AMD EPYC).", "Our DFT code, r²SCAN DFPT Γ-point phonons with their ground state (8 atoms, 75 k-points): 13 min on 16 vCPUs (AMD EPYC).", "pydefect, finite-size charge corrections, 36 runs: 2 to 3 s each on 4 vCPUs, summing to 75 s.", "Its runs, timed or not, include those on the perfect crystal, and any on an element, but not those behind its hull of competing phases."]}}